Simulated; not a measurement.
{"material": "amorphous SiO₂/largely crystalline HfO₂ with an oxide layer of Cs, at 3.6×10¹⁴ cations/cm²", "family": "thinner and thicker dipole layers between amorphous silica and largely crystalline hafnia", "design": {"dopant": "Cs", "codopant": null, "share": 50, "cations": 4}, "added_cations_1e14_per_cm2": {"Cs": 3.63}, "method": "Learned potentials made this structure. NEP89 quenched the two films, and PET-MAD relaxed them, and then, with every mass set to 25 u, melted the middle of the stack at 5000 K, held it at 3200 K for 4.5 ps, cooled it to 1400 K in 9 ps and then to 100 K, and relaxed it. r²SCAN at 500 eV (PAW, Γ point, dipole correction) then relaxed it for up to 12 steps, towards 0.12 eV/Å. Atoms tagged 0 stayed where the potentials put them, and those tagged 2 moved as one body. The undoped stacks' and crystalline oxides' values were calculated beforehand in the DFT code, with the same PAW files. A threshold shift is the vacuum step of a blank, which is the same stack with a layer of HfO₂, less this stack's. The blank's layer has as many cations as this one. What HSE06 adds to the blank is taken from a blank with eight. No cell was tested for whether bonds still join the silica to the hafnia.", "check_against_measurements": "At this dose the method failed its check. With La, Al and Y, mean shifts from the blank were 0.165 V off, where predicting no shift gives 0.166, though the three came out in the measured order. From the stack with no layer, which wasn't the check's zero, they were 0.05 V off. The measured values were interpolated or scaled from other doses, and the other elements and quantities are unchecked at this one. No measured shift was compared for Cs.", "limits": "There is no silicon channel, gate metal or fixed charge, and the layer was put at the interface by hand. The potentials have no explicit long-range electrostatics. PET-MAD's energies favour large dipoles more than r²SCAN's do, so it probably exaggerates differences between layers. The slab's free faces can set its gap. The melt's height is fixed by an assumed volume for each oxide, which the added thickness mostly repeats.", "note": "This is one small glass. Its step scatters from glass to glass by 0.6 to 1.2 V, depending on the layer, so only the mean of many is a prediction. A state's shares are as the DFT code divides it among the atoms, and another division would give other shares.", "zero_of_the_shifts": "The blank only adds HfO₂ to HfO₂, which should shift nothing, yet its vacuum step lies 0.21 ± 0.05 V from that of the stack with no layer, for an unknown cause. So the zero of these shifts is unsure by about that much, and those from the blank were mostly more negative than the measured ones.", "threshold_shift_of_all_cells_V": {"mean": -1.535, "standard_error": 0.116, "cells": 126, "mean_from_the_stack_with_no_layer": -1.317}, "r2SCAN": {"vacuum_step_hafnia_less_silica_eV": -1.193, "slab_gap_eV": 4.048, "highest_filled_state_shares": {"Si": 0.0, "O": 0.94, "Hf": 0.04, "Cs": 0.01}, "lowest_empty_state_shares": {"Si": 0.01, "O": 0.51, "Hf": 0.38, "Cs": 0.1}, "threshold_shift_V": -0.67, "largest_force_left_eV_per_angstrom": 0.931, "dopants": {"Cs": {"effective_coordination_number": 6.24, "oxygen_bond_angstrom": 3.174, "share_of_its_oxygens_on_Si": 0.65, "share_of_its_oxygens_on_Hf": 0.39}}, "Si_O_Si_bridges": 47, "oxygens_on_one_Si": 3, "O_O_bonds": 0}, "structure_from_the_learned_potentials": {"cell_angstrom": [10.5, 10.5, 28.0], "elements": "Si O Si O O O O O O Si O O O O Si Si O Si O Si O O O O Si O Si Si O O Si O O Si Si Si O O O Si O Si O O O Si Si Si Si O O O O O O O O O O O Si Si O O Si O O Si O O O O Hf O O O O O O O O O O O Hf Hf Hf O Hf O O O O O Hf Hf O O Hf O Hf O O O Hf O O O O Hf Hf O O Hf O O O O Hf Hf O O Hf Hf O O Hf O O Hf O O O Hf Hf O O O Hf O Hf O Hf O Cs Cs Cs Cs O O", "tags": "111010101100101011100001100001100000100110101101111001101110001000011100111121222112111212221112212122221211222122212111211211122111122112212222111111", "positions_angstrom": [[4.784, 9.557, 11.315], [10.216, 1.089, 10.06], [2.301, 8.532, 12.723], [9.895, 1.526, 5.959], [6.336, 3.446, 12.585], [2.95, 8.216, 5.237], [3.924, 8.716, 12.444], [3.954, 6.67, 8.662], [8.715, 2.555, 11.818], [9.634, 1.258, 11.571], [7.539, 0.433, 5.191], [5.524, 9.154, 5.162], [1.619, 7.423, 11.777], [8.316, 4.594, 7.603], [7.721, 9.452, 11.249], [4.426, 3.384, 8.485], [2.872, 1.917, 12.624], [7.23, 4.634, 8.785], [1.96, 2.176, 10.276], [0.412, 2.685, 6.502], [1.203, 8.597, 7.148], [1.874, 0.763, 8.127], [1.94, 2.366, 6.086], [7.57, 6.071, 9.524], [8.544, 6.396, 10.823], [10.326, 4.081, 5.937], [7.068, 9.426, 5.632], [8.041, 10.284, 8.232], [0.317, 2.795, 8.131], [4.984, 8.714, 9.962], [1.637, 0.94, 13.262], [9.375, 7.399, 7.183], [2.1, 6.208, 6.731], [9.219, 7.242, 5.565], [4.06, 9.236, 5.892], [2.875, 1.327, 6.937], [0.258, 1.584, 12.694], [3.12, 4.274, 8.157], [8.546, 5.795, 5.24], [7.516, 3.66, 11.581], [6.274, 9.712, 11.978], [1.636, 7.568, 5.959], [8.011, 7.863, 11.383], [5.764, 4.244, 8.132], [7.361, 3.54, 9.963], [3.389, 1.917, 11.004], [8.265, 1.59, 6.068], [3.835, 8.262, 8.889], [1.052, 7.291, 10.215], [4.346, 2.944, 10.122], [7.618, 10.037, 9.75], [0.289, 7.352, 5.032], [3.415, 0.221, 5.893], [10.137, 6.332, 10.808], [2.408, 8.421, 9.631], [9.588, 9.929, 7.896], [8.126, 5.2, 11.889], [4.122, 0.475, 10.934], [8.836, 10.389, 11.986], [7.849, 1.303, 7.646], [10.303, 8.498, 7.946], [2.657, 5.803, 8.206], [1.536, 5.983, 9.345], [7.112, 9.356, 7.264], [8.732, 4.411, 6.059], [4.313, 8.902, 7.443], [8.168, 8.371, 5.031], [0.937, 1.669, 9.131], [1.711, 10.011, 12.488], [10.452, 8.283, 9.514], [4.19, 2.051, 7.582], [7.878, 3.098, 5.566], [2.476, 7.846, 18.832], [0.894, 3.398, 18.986], [0.728, 6.038, 19.298], [1.486, 0.721, 14.85], [0.826, 4.315, 22.968], [4.494, 3.314, 19.119], [4.328, 4.315, 22.968], [0.827, 9.564, 22.969], [9.579, 1.906, 20.959], [4.41, 0.867, 19.317], [2.702, 4.037, 17.328], [7.828, 9.563, 22.968], [1.069, 0.226, 16.898], [4.508, 4.716, 17.762], [5.956, 7.412, 18.878], [4.329, 9.564, 22.968], [9.591, 7.433, 18.929], [6.078, 9.881, 21.149], [6.076, 1.908, 20.959], [9.579, 9.88, 21.148], [9.977, 9.025, 16.476], [6.631, 0.652, 17.097], [0.799, 4.949, 17.511], [2.577, 8.413, 22.539], [4.324, 7.124, 22.906], [0.643, 5.724, 15.569], [9.579, 3.164, 22.541], [9.416, 6.24, 17.389], [4.328, 5.749, 21.438], [7.83, 4.314, 22.969], [7.83, 7.122, 22.909], [4.329, 1.874, 22.916], [8.246, 10.191, 17.567], [2.578, 4.633, 21.15], [0.642, 8.635, 19.046], [4.39, 8.53, 18.608], [9.579, 4.628, 21.146], [6.078, 3.163, 22.542], [9.579, 8.413, 22.54], [7.828, 3.233, 19.114], [0.828, 7.122, 22.913], [4.33, 0.502, 21.443], [2.572, 7.159, 20.955], [4.333, 6.021, 19.288], [0.829, 1.873, 22.914], [2.136, 9.06, 16.982], [7.836, 4.771, 17.799], [0.994, 7.639, 15.892], [2.58, 1.911, 20.96], [7.973, 0.682, 19.29], [9.718, 2.301, 18.859], [2.578, 3.165, 22.543], [9.656, 1.084, 17.176], [7.756, 8.482, 18.515], [2.668, 2.266, 18.855], [6.079, 4.631, 21.151], [6.079, 7.157, 20.957], [6.091, 1.934, 18.767], [7.781, 6.012, 19.38], [2.651, 1.333, 17.157], [6.154, 3.55, 17.216], [7.829, 0.499, 21.441], [0.828, 5.75, 21.439], [0.893, 0.87, 19.118], [6.093, 6.131, 17.305], [7.828, 1.872, 22.911], [0.83, 0.501, 21.442], [9.533, 3.74, 17.276], [7.83, 5.748, 21.439], [9.581, 7.156, 20.957], [6.078, 8.414, 22.539], [2.579, 9.885, 21.151], [5.579, 6.12, 13.251], [0.85, 4.633, 12.853], [4.436, 10.07, 15.574], [7.898, 2.227, 14.757], [2.199, 6.632, 17.288], [2.053, 8.044, 14.247]]}, "structure_after_r2SCAN": {"cell_angstrom": [10.5, 10.5, 28.0], "elements": "Si O Si O O O O O O Si O O O O Si Si O Si O Si O O O O Si O Si Si O O Si O O Si Si Si O O O Si O Si O O O Si Si Si Si O O O O O O O O O O O Si Si O O Si O O Si O O O O Hf O O O O O O O O O O O Hf Hf Hf O Hf O O O O O Hf Hf O O Hf O Hf O O O Hf O O O O Hf Hf O O Hf O O O O Hf Hf O O Hf Hf O O Hf O O Hf O O O Hf Hf O O O Hf O Hf O Hf O Cs Cs Cs Cs O O", "tags": "111010101100101011100001100001100000100110101101111001101110001000011100111121222112111212221112212122221211222122212111211211122111122112212222111111", "positions_angstrom": [[4.898, 9.606, 11.219], [10.369, 1.052, 10.126], [2.36, 8.72, 12.497], [9.895, 1.526, 5.959], [6.53, 3.235, 12.583], [2.95, 8.216, 5.237], [3.992, 8.774, 12.302], [3.954, 6.67, 8.662], [8.985, 2.667, 11.726], [9.814, 1.289, 11.635], [7.539, 0.433, 5.191], [5.524, 9.154, 5.162], [1.636, 7.501, 11.716], [8.316, 4.594, 7.603], [7.819, 9.508, 11.258], [4.426, 3.384, 8.485], [3.051, 2.069, 12.521], [7.235, 4.633, 8.788], [2.071, 2.247, 10.194], [0.412, 2.685, 6.502], [1.203, 8.597, 7.148], [1.874, 0.763, 8.127], [1.94, 2.366, 6.086], [7.557, 6.074, 9.539], [8.544, 6.404, 10.838], [10.326, 4.081, 5.937], [7.068, 9.426, 5.632], [8.041, 10.284, 8.232], [0.317, 2.795, 8.131], [5.056, 8.715, 9.896], [1.902, 1.034, 13.23], [9.375, 7.399, 7.183], [2.1, 6.208, 6.731], [9.219, 7.242, 5.565], [4.06, 9.236, 5.892], [2.875, 1.327, 6.937], [0.403, 1.613, 12.822], [3.12, 4.274, 8.157], [8.546, 5.795, 5.24], [7.651, 3.619, 11.568], [6.352, 9.761, 11.945], [1.636, 7.568, 5.959], [8.105, 7.915, 11.359], [5.764, 4.244, 8.132], [7.398, 3.538, 9.958], [3.488, 1.95, 10.927], [8.265, 1.59, 6.068], [3.854, 8.269, 8.879], [1.029, 7.279, 10.201], [4.434, 3.034, 10.12], [7.668, 10.092, 9.763], [0.289, 7.352, 5.032], [3.415, 0.221, 5.893], [10.145, 6.318, 10.813], [2.432, 8.443, 9.604], [9.588, 9.929, 7.896], [8.112, 5.205, 11.892], [4.252, 0.529, 10.81], [8.918, 10.46, 12.02], [7.849, 1.303, 7.646], [10.303, 8.498, 7.946], [2.657, 5.803, 8.206], [1.546, 5.975, 9.354], [7.112, 9.356, 7.264], [8.732, 4.411, 6.059], [4.313, 8.902, 7.443], [8.168, 8.371, 5.031], [0.986, 1.693, 9.132], [1.868, 10.226, 12.218], [10.451, 8.283, 9.509], [4.19, 2.051, 7.582], [7.878, 3.098, 5.566], [3.964, 8.211, 18.528], [2.253, 3.842, 18.799], [2.125, 6.63, 19.024], [2.137, 0.813, 14.776], [2.201, 4.926, 22.716], [5.788, 3.906, 18.876], [5.702, 4.927, 22.716], [2.202, 10.176, 22.717], [10.954, 2.517, 20.707], [5.75, 1.442, 19.069], [4.068, 4.237, 17.072], [9.202, 10.175, 22.716], [2.233, 0.349, 17.064], [5.726, 5.311, 17.511], [7.324, 7.988, 18.633], [5.703, 10.175, 22.716], [10.994, 8.1, 18.611], [7.453, 10.492, 20.897], [7.451, 2.519, 20.707], [10.953, 10.492, 20.896], [11.045, 9.428, 16.772], [7.82, 1.231, 16.9], [2.277, 5.3, 17.356], [3.951, 9.025, 22.287], [5.699, 7.735, 22.654], [2.221, 5.876, 15.386], [10.953, 3.776, 22.289], [11.039, 6.874, 17.024], [5.703, 6.36, 21.186], [9.204, 4.926, 22.717], [9.205, 7.734, 22.657], [5.704, 2.485, 22.664], [9.438, 10.758, 17.399], [3.952, 5.244, 20.898], [2.192, 9.236, 18.732], [5.755, 9.074, 18.278], [10.953, 5.24, 20.894], [7.453, 3.775, 22.29], [10.953, 9.024, 22.288], [9.132, 3.828, 18.888], [2.202, 7.734, 22.661], [5.704, 1.113, 21.191], [3.947, 7.771, 20.703], [5.677, 6.606, 19.07], [2.203, 2.485, 22.662], [3.365, 9.212, 16.535], [9.142, 5.313, 17.576], [2.072, 7.803, 15.846], [3.954, 2.523, 20.709], [9.268, 1.308, 19.071], [11.017, 2.834, 18.624], [3.952, 3.777, 22.291], [10.935, 1.557, 17.026], [9.046, 9.093, 18.452], [4.03, 2.661, 18.554], [7.454, 5.243, 20.899], [7.453, 7.768, 20.705], [7.382, 2.557, 18.534], [9.265, 6.609, 19.072], [3.826, 1.499, 16.994], [7.442, 4.152, 17.002], [9.204, 1.11, 21.189], [2.202, 6.362, 21.187], [2.149, 1.355, 18.996], [7.453, 6.677, 17.109], [9.202, 2.484, 22.659], [2.204, 1.112, 21.19], [10.866, 4.32, 17.102], [9.205, 6.359, 21.187], [10.956, 7.768, 20.705], [7.452, 9.025, 22.287], [3.954, 10.496, 20.9], [4.872, 5.592, 12.212], [0.947, 4.769, 12.972], [5.407, 10.832, 14.962], [8.627, 2.861, 14.694], [3.872, 6.802, 17.098], [2.018, 8.376, 14.01]]}, "run_times": ["melt and quench of 2 cells with the learned potential PET-MAD, 64 runs (150 atoms): 2,106 to 4,467 s each on 4 vCPUs (AMD EPYC, Intel Xeon).", "r²SCAN relaxation, 127 runs (150 atoms): 109 to 1,030 s each on 16 vCPUs (AMD EPYC, Intel Xeon).", "HSE06 single point, 4 runs (150 atoms): 405 to 669 s each on 16 vCPUs (AMD EPYC, Intel Xeon)."]}